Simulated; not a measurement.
{"formula": "Ti2TaIn", "space_group": "P4/mmm", "property": "relaxed structure and formation energy", "method": {"name": "r²SCAN", "program": "dft", "known_error": "On alloys and other crystals with few anions or none in our tests, it missed measured formation enthalpies by 0.05 eV per atom and volumes by 1.5% on average. Its competing phases and elements may have used one too. Put on one zero, their energies agreed within 0.13 meV per atom in nine of ten, but about one magnetic run in fifty ended in another state."}, "notes": ["A learned potential took the relaxation's first steps, and DFT finished it. No distortion of lower symmetry was looked for, except any that an order of spins or orbitals brings, so the crystal may be unstable against one.", "The values with spin–orbit coupling rest on a further run, with no atom moved and the spins started along c. All the others leave it out.", "The hull is built from a list of measured and predicted phases of these elements, in the same method. Most of those were relaxed by a learned potential and then loosely by DFT, which in a few left the potential's cell as it was.", "In our tests the cohesive energies of 22 transition metals missed by 0.4 eV per atom on average, and a compound carries its elements' errors in proportion.", "The states at the Fermi level are averaged over about 0.1 eV.", "The formation energy is relative to ω-Ti (lower in r²SCAN than its usual form), bcc Ta and tetragonal In.", "Our list of phases has no other structure of this formula, so none was compared."], "caution": "Some of these results are doubtful; see the notes after them.", "structure": {"cell": {"a": 3.346, "c": 6.571}, "sites": [["Ti", "2g", 0, 0, 0.2301], ["Ta", "1c", 0.5, 0.5, 0], ["In", "1d", 0.5, 0.5, 0.5]], "relaxed_in": "r²SCAN", "before_relaxation": {"source": "a calculated one from the Open Quantum Materials Database", "space_group": "P4/mmm", "cell": {"a": 3.355, "c": 6.509}, "sites": [["Ti", "2g", 0, 0, 0.2272], ["Ta", "1c", 0.5, 0.5, 0], ["In", "1d", 0.5, 0.5, 0.5]]}}, "values": {"formation_energy_eV_per_atom": -0.183, "energy_above_hull_meV_per_atom": 0, "cohesive_energy_eV_per_atom": 5.11, "band_gap_eV": 0.0, "states_at_fermi_level_per_eV_per_atom": 0.65, "unenhanced_sommerfeld_coefficient_mJ_per_K2_per_mol_of_atoms": 1.54, "density_g_per_cm3": 8.84, "volume_Å3_per_atom": 18.39, "magnetic_order": "antiferromagnetic", "kind_of_order_is_decided_in_this_method": true, "net_moment_μB_per_formula_unit": 0.0, "formation_energy_with_spin_orbit_eV_per_atom": -0.186, "band_gap_with_spin_orbit_eV": 0.0, "states_at_fermi_level_with_spin_orbit_per_eV_per_atom": 0.7, "dimensions_of_bonding": 3, "is_polar": false, "nearest_neighbours_Å": {"Ti–Ta": 2.81, "Ti–In": 2.96}, "neighbours": {"Ti": "4 Ta at 2.81 Å, 4 In at 2.96 Å and 5 Ti (1 at 3.02 and 4 at 3.35 Å)", "Ta": "8 Ti at 2.81 Å, 2 In at 3.29 Å and 4 Ta at 3.35 Å", "In": "8 Ti at 2.96 Å, 2 Ta at 3.29 Å and 4 In at 3.35 Å"}, "lowest_mixture_of_other_formulas": [{"formula": "Ti2Ta2In", "space_group": "I4/mmm", "share_of_atoms": 0.625, "formation_energy_eV_per_atom": -0.151, "structure_is_from": "Alexandria"}, {"formula": "Ti3In", "space_group": "Pm-3m", "share_of_atoms": 0.25, "formation_energy_eV_per_atom": -0.194, "structure_is_from": "the Materials Project"}, {"formula": "TiIn", "space_group": "P4/mmm", "share_of_atoms": 0.125, "formation_energy_eV_per_atom": -0.263, "structure_is_from": "the Materials Project"}], "energy_above_that_mixture_meV_per_atom": -8}, "notes_on_the_results": {"notes": ["The relaxed crystal is itself among the listed phases, one from OQMD.", "Only some starts reach its moments, and DFT often gives such a metal moments that the real one lacks, so this one's may not be real."]}, "run_times": {"relaxation_and_ground_state": ["The learned potential PET-MAD, first guess at the structure, which DFT may not use (4 atoms): 12 s on 4 vCPUs (Intel Xeon).", "r²SCAN single point, 19 runs: from 5 s (4 atoms, 512 k-points, light settings) to 30 s (8 atoms, 256 k-points, spin-polarised, light settings) on 4 vCPUs (AMD EPYC), summing to 5.0 min.", "r²SCAN single point, 2 runs (8 atoms, 1,568 k-points, spin-polarised): 21 to 28 s each on 16 vCPUs (AMD EPYC).", "r²SCAN relaxation, 2 runs (4 atoms, 512 k-points): 10 s (4 steps) and 13 s (5 steps) on 4 vCPUs (AMD EPYC).", "r²SCAN relaxation, 4 runs: from 11 s (4 atoms, 2,744 k-points, 5 steps) to 14 s (4 atoms, 3,136 k-points, 4 steps) on 16 vCPUs (AMD EPYC), summing to 49 s.", "r²SCAN single point with band energies (8 atoms, 1,568 k-points, bands at 153 k-points, spin-polarised): 21 s on 16 vCPUs (AMD EPYC).", "r²SCAN single point with density of states (8 atoms, 147 k-points, 1,176-point k-mesh for the density of states, spin-polarised): 10 s on 16 vCPUs (AMD EPYC).", "r²SCAN+SOC single point with density of states (8 atoms, 147 k-points, 1,176-point k-mesh for the density of states): 59 s on 16 vCPUs (AMD EPYC).", "Together these used 73 vCPU-minutes."]}}